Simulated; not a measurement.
{"formula": "Ba3Pt4Ga2", "space_group": "C2/m", "property": "orbital make-up of the electronic states", "method": {"name": "r²SCAN, with Löwdin's projections of the states", "program": "our DFT code", "known_error": "In our tests on 61 crystals, our DFT code and VASP agreed within 0.05 eV on a centre and 1 point on a share nine times in ten, but another choice of orbitals often changes a share by 10 to 60% of itself, and typically moves a centre by 0.1 eV, or by 0.3 for an early metal's d and 0.7 for a metal's p."}, "notes": ["Our DFT code projects the states on free atoms' orbitals, made orthogonal by Löwdin's method, and our own script averages over energy, so counts and shares are approximate.", "A shell's centre is the mean energy of the middle 80% of its filled states, over all its element's atoms, and its marks are the means around their 10% and 90% points. Its count includes its share of the bonds, so a formally empty shell has one too.", "Energies are from the Fermi level, and states are counted down to −12 eV, or −17 for Ba 5p, Ga 4s and Ga 4p. A shell may have gaps between its marks, so its centre is a mean and needn't be a level. Weight in a distant band can pull a mark far out, and the centre too.", "Densities of states are of both spins, and are converged to about 5%, except beside narrow peaks and in dips. Those at the Fermi level are averaged over about 0.1 eV, so beside a steep edge they take in its tail.", "The rest of the states lies in shells that aren't named, such as most elements' outer s, or in no orbital, as between the atoms. Most metals' empty p shells aren't projected on, so their neighbours' counts and shares take in part of that weight.", "The empty d shell of Ba is projected on for the shares, and not for the counts.", "The d shell of Ba is wide enough to take in part of the neighbours' states, so its weight at the Fermi level can be too high.", "These states are calculated without spin–orbit coupling, which would split Ba 5p and Pt 5d."], "structure": {"cell": {"a": 12.187, "b": 4.429, "c": 9.189, "beta": 110.47}, "sites": [["Ba", "2a", 0, 0, 0], ["Ba", "4i", 0.3806, 0, 0.3123], ["Pt", "4i", 0.165, 0, 0.4263], ["Pt", "4i", 0.2764, 0, 0.9273], ["Ga", "4i", 0.337, 0, 0.6947]], "relaxed_in": "r²SCAN", "starting_structure": "a calculated one from the Alexandria database"}, "values": {"filled_shells": {"Ba 5p": {"electrons_per_atom": 6.0, "centre_eV": -13.72, "lower_mark_eV": -14.1, "upper_mark_eV": -13.1}, "Pt 5d": {"electrons_per_atom": 9.2, "centre_eV": -2.97, "lower_mark_eV": -4.3, "upper_mark_eV": -1.7}, "Ga 4s": {"electrons_per_atom": 1.4, "centre_eV": -6.59, "lower_mark_eV": -8.2, "upper_mark_eV": -1.7}, "Ga 4p": {"electrons_per_atom": 2.4, "centre_eV": -2.97, "lower_mark_eV": -6.8, "upper_mark_eV": -0.4}}, "states_at_the_fermi_level_per_eV_per_atom": 0.4, "mean_states_per_eV_per_atom_in_ranges_from_the_fermi_level": {"−1.5 to 0 eV": 0.35, "−0.3 to 0 eV": 0.39, "0 to 0.3 eV": 0.47, "0 to 1.5 eV": 0.56}, "shares_at_the_fermi_level_percent": {"Ba 5d": 29, "Ga 4p": 27, "Pt 5d": 21, "Ga 4s": 4, "the rest": 19}, "states_at_the_fermi_level_per_eV_per_atom_of_its_element": {"Ba 5d": 0.35, "Pt 5d": 0.19, "Ga 4s": 0.073, "Ga 4p": 0.48}}, "ground_state": {"method": "r²SCAN", "program": "our DFT code", "energy_above_hull_meV_per_atom": 44, "magnetic_order": "none"}, "notes_on_the_results": {"notes": ["Within 1.5 eV of the Fermi level the density of states, per eV and atom and averaged over about 0.1 eV, is highest (0.81) at the upper end of that range. Within 1.5 eV of the Fermi level it is lowest (0.25) at −1.20 eV."]}, "run_times": {"this_property": ["Our DFT code, r²SCAN single point with density of states, 2 runs (9 atoms, 324 k-points, 2,048-point k-mesh for the density of states): 61 to 85 s each on 16 vCPUs (AMD EPYC).", "Of these, the runs added for the analysis of the shells (methods run: r²SCAN) used 16 vCPU-minutes.", "Of these, the runs added for the analysis of the Fermi level (methods run: r²SCAN) used 23 vCPU-minutes.", "A calculation may also rest on runs that weren't added for it."]}}